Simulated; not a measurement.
{"formula": "Ca3WO6", "space_group": "C2/m", "property": "relaxed structure and formation energy", "method": {"name": "r²SCAN", "program": "dft", "known_error": "On oxides and halides in our tests, it missed measured formation enthalpies by 0.07 eV per atom and volumes by 1% on average. Its competing phases and elements may have used any of our builds. Put on one zero, their energies agreed within 0.13 meV per atom in nine of ten, but about one magnetic run in fifty ended in another state."}, "notes": ["A learned potential took the relaxation's first steps, and DFT finished it. No distortion of lower symmetry was looked for, except any that an order of spins or orbitals brings, so the crystal may be unstable against one.", "The values with spin–orbit coupling rest on a further run, with no atom moved. All the others leave it out.", "The hull is built from a list of measured and predicted phases of these elements, in the same method. Most of those were relaxed by a learned potential and then loosely by DFT, which in a few left the potential's cell as it was.", "In our tests the cohesive energies of 22 transition metals missed by 0.4 eV per atom on average, and a compound carries its elements' errors in proportion.", "A label such as Ca1 counts that element's sites, in the structure's order.", "The formation energy is relative to fcc Ca, bcc W and O₂ molecules.", "In a wide-gap oxide of Ti, V, Nb, Ta, Mo or W, the gap in r²SCAN is typically 0 to 15% below the measured edge of absorption, by our tests."], "caution": "Some of these results are doubtful; see the notes after them.", "structure": {"cell": {"a": 9.716, "b": 5.713, "c": 5.663, "beta": 123.69}, "sites": [["Ca", "2a", 0, 0, 0], ["Ca", "4i", 0.2467, 0, 0.7169], ["W", "2d", 0, 0.5, 0.5], ["O", "4i", 0.2813, 0, 0.1568], ["O", "8j", 0.0703, 0.2652, 0.3455]], "relaxed_in": "r²SCAN", "before_relaxation": {"source": "a calculated one from the Alexandria database", "space_group": "C2/m", "cell": {"a": 9.873, "b": 5.806, "c": 5.711, "beta": 123.65}, "sites": [["Ca", "2a", 0, 0, 0], ["Ca", "4i", 0.2475, 0, 0.7151], ["W", "2d", 0, 0.5, 0.5], ["O", "4i", 0.2813, 0, 0.1526], ["O", "8j", 0.0717, 0.2647, 0.3458]]}}, "values": {"formation_energy_eV_per_atom": -3.024, "energy_above_hull_meV_per_atom": 44, "cohesive_energy_eV_per_atom": 6.15, "band_gap_eV": 3.55, "gap_is_direct": false, "least_direct_gap_eV": 3.58, "density_g_per_cm3": 5.08, "volume_Å3_per_atom": 13.08, "magnetic_order": "none", "formation_energy_with_spin_orbit_eV_per_atom": -3.018, "band_gap_with_spin_orbit_eV": 3.52, "least_direct_gap_with_spin_orbit_eV": 3.54, "dimensions_of_bonding": 3, "is_polar": false, "nearest_neighbours_Å": {"W–O": 1.92, "Ca–O": 2.26}, "neighbours": {"Ca1": "6 O (4 at 2.26 and 2 at 2.36 Å) [CaO₆ octahedron, angles 84 to 96°]", "Ca2": "7 O (5 at 2.32 to 2.40 and 2 at 2.99 Å) [2 more O at 3.27 Å]", "W": "6 O (4 at 1.92 and 2 at 1.93 Å) [WO₆ octahedron]", "O1": "1 W at 1.93 Å and 4 Ca (1 at 2.32, 1 at 2.36 and 2 at 2.99 Å)", "O2": "1 W at 1.92 Å and 3 Ca (1 at 2.26, 1 at 2.38 and 1 at 2.40 Å)"}, "shortest_distances_of_other_pairs_Å": {"Ca–W": 3.3, "Ca–Ca": 3.38}, "lowest_mixture_of_other_formulas": [{"formula": "CaWO4", "space_group": "I4_1/a", "share_of_atoms": 0.6, "formation_energy_eV_per_atom": -2.876, "structure_is_from": "the Materials Project"}, {"formula": "CaO", "space_group": "Fm-3m", "share_of_atoms": 0.4, "formation_energy_eV_per_atom": -3.219, "structure_is_from": "the Materials Project"}], "energy_above_that_mixture_meV_per_atom": -11}, "measured": ["Measured on Ca3WO6 (P21/c): band gap 3.6 eV (powder, diffuse reflectance).", "Measured on Ca3WO6 (P21/c): formation enthalpy -2930 kJ/mol (298 K, thermochemical tables).", "Measured on Ca3WO6 (P21/c): formation enthalpy -2933 kJ/mol (298 K).", "Measured on Ca3WO6 (P21/c): volume 12.91 Å³/atom (diffraction)."], "notes_on_the_results": {"notes": ["Through its 6 O, Ca1 shares edges with 6 Ca, and corners with 2 Ca (Ca–O–Ca 99°) and 6 W. Through its 7 O, Ca2 shares edges with 7 Ca and 3 W, and corners with 3 Ca and 1 W. Through its 6 O, W shares edges with 6 Ca, and corners with 8 Ca.", "The crystal lies 44 meV per atom above another structure of this formula, one from the Materials Project in space group R-3. That structure has a formation energy of −3.067 eV per atom and 13.9 Å³ per atom, and is listed with 20 atoms in its primitive cell. On its own mesh of k-points, that structure's gap is 3.8 eV in r²SCAN.", "Another structure of this formula, a measured one (COD 1563081) in space group P2_1/c, lies 35 meV per atom below the crystal.", "No moments survive from a start with parallel spins.", "The band gap is indirect, from a point near k = (0.67, 0.25, 0) to the zone-boundary point k = (1, 0, 0). The least direct gap lies at the zone-boundary point k = (1, 0, 0). Here k is in the reciprocal axes of the conventional cell."]}, "run_times": {"relaxation_and_ground_state": ["The learned potential PET-MAD, first guess at the structure, which DFT may not use (10 atoms): 11 s on 4 vCPUs (AMD EPYC).", "r²SCAN single point, 3 runs (10 atoms): from 10 s (48 k-points) to 17 s (300 k-points) on 4 vCPUs (AMD EPYC), summing to 38 s.", "r²SCAN relaxation (10 atoms, 4×4×4 k-mesh, 4 steps): 11 s on 4 vCPUs (AMD EPYC).", "r²SCAN single point with band energies, 2 runs (10 atoms, 4×4×4 k-mesh): 10 s (bands at 31 k-points) and 21 s (bands at 115 k-points) on 4 vCPUs (AMD EPYC).", "r²SCAN+SOC single point with band energies (10 atoms, 48 k-points, bands at 12 k-points): 10 s on 16 vCPUs (AMD EPYC).", "Together these used 8.7 vCPU-minutes."]}}